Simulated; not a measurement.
{"film": "amorphous InGaZnO₄", "defect": "an oxygen vacancy", "method": "Plane-wave PAW DFT in VASP 6.6.1, with the potentials In_d, Ga_d_GW, Zn, O and H, at 450 eV, in a periodic amorphous cell of about 72 metal atoms, made self-consistent at the one k-point (¼, ¼, ¼). Each run begins with a rough one in PBEsol, which in a charged cell gives a BRMIX warning, as it starts from neutral atoms. Every run is a single point at a structure that r²SCAN relaxed in our DFT code, in a cell that a learned potential had quenched. A defect's structure is a minimum from a search about one site. It needn't be the lowest there, nor its charge the stable one. The cell has one defect for about 100 O, and a uniform background cancels any charge. Its O are matched to the perfect film's by the least movement, which also names any vacant site, and a distance from the defect is from the nearest of that site and its H. r²SCAN and LAK are meta-GGAs, and HSE06 is a screened hybrid. A quadrupole coupling, as NMR sees it, is C_Q = eQV_zz/h, where V_zz is the largest principal value in size of the electric field gradient at the nucleus, with the atoms at rest and no spin. η is that tensor's asymmetry, from 0 to 1, and near 1 the sign of C_Q means little. Q is 2.85783 for ²H, −25.58 for ¹⁷O, 772 for ¹¹⁵In, 107 for ⁷¹Ga and 122 for ⁶⁷Zn, in mb (Pyykkö, Mol. Phys. 116, 1328, 2018), the last good to 8%. The cores are frozen, so their polarisation is left out. The atoms described are any H, any hydroxyl's O, the nearest metal to any H on metal and, where electrons are trapped, the nearby metal or pair of metals whose spheres gain most s electrons in r²SCAN. Beside an H, those must also match the metals that hold the electrons in our DFT code. If that leaves no O or no metal, the most changed one is added, which is that within 4 Å whose 1s level the defect moves most, up or down. In, Ga and Zn count as bonded to O within 2.65, 2.35 and 2.5 Å, and to H within 2.45, 2.2 and 2.25, and H to O within 1.3.", "film's_making": "The film is modelled by 8 cubic, periodic and stoichiometric cells of 168 atoms, with no surface and no hydrogen of their own. A learned potential cooled each from a melt, at 10 K/ps from 1,900 to 700 K, at no pressure. r²SCAN relaxed the cells to zero pressure, though a cube keeps a shear stress of about 1 GPa, and aged them: it put a vacancy (neutral, and +2) or a proton at each O, or a hydride beside each metal atom, relaxed, undid that and relaxed again, and kept any form that was over 0.04 eV lower with no O–O or metal–metal bond. A wider search can still find lower ones. A sputtered or ALD film isn't made so, and its structure may differ.", "known_errors": "Against PySCF's r²SCAN with all electrons in 11 small molecules, the gradients at In, Ga and Zn were on average 10 to 12% too small with the usual potentials, and 2 to 4% with semicore ones, which free the next s and p shells. With either they were about 4% too small at O, and 3% too large at H. In four cells of amorphous InGaZnO₄, semicore potentials raised In's by 10%, Ga's by 9% and Zn's by 4%. No value here is corrected for that. In five defects' cells with the usual potentials, a cutoff of 600 eV or four k-points moved an element's in r²SCAN by under 1% on average. No larger cell was tried, and no second code has repeated a film.", "lab_check": "Against seven measured couplings of Zn, Ga and O in crystalline oxides and hydroxides, r²SCAN's median miss was 20%, which misses our bar of 15%, LAK's 20% and HSE06's 18%. r²SCAN's were 20 to 26% too small at three Ga, 43% at the one Zn, and up to 17% too large at three O. With semicore potentials, which we tried afterwards, its median miss was 18%. We found none at In or H, or in a film.", "series": "Quadrupole couplings: oxygen vacancies in amorphous InGaZnO₄", "cell": {"name": "cell 7, site 124", "atoms_with_no_defect": "In24 Ga24 Zn24 O96", "side_Å": 12.85, "film's_density_g/cm³": 5.84}, "charge": "+2", "metals_about_the_vacant_site_in_the_perfect_film": "InGaZn", "atoms_within_4_Å_of_the_defect_or_described_below,_by_their_numbers_in_this_cell,_xyz_in_Å": "the vacant site: 0.00 0.00 0.00; O 84: 1.27 -1.36 -0.61; Zn 48: 0.43 -0.95 1.75; O 124: -1.11 0.17 1.87; Ga 24: 0.13 -0.95 -2.08; O 150: -0.35 0.80 -2.14; In 19: 0.41 2.29 -0.88; O 138: 0.67 2.54 1.13; O 143: 2.54 1.30 -0.51; Ga 29: 2.95 -0.47 -0.84; O 111: -3.09 -0.26 -0.21; O 90: -1.34 -2.06 -1.96; O 149: -0.07 -2.92 1.37; O 165: -1.76 2.76 -0.50; Zn 57: 2.30 1.65 1.72; Ga 36: -2.89 -0.13 1.61; O 121: 1.34 0.30 3.04; In 23: -1.33 2.56 1.72; Ga 28: 1.15 -3.21 -0.05; Ga 43: -3.00 -1.79 -1.20; Zn 54: -3.37 1.58 -0.88; O 105: 2.35 -2.19 2.29", "nuclei": [{"nucleus": "¹⁷O of atom 149", "is": "the most changed O within 4 Å", "neighbours_(and_how_many_O_each_metal_has)": "Ga at 1.89 Å (4 O), Zn at 1.98 Å (4 O), Zn at 2.07 Å (4 O), In at 2.24 Å (5 O)", "from_the_defect_Å": 3.23, "in_the_perfect_film": "Ga at 1.86 Å (4 O), Zn at 1.92 Å (4 O), In at 2.15 Å (5 O), Zn at 2.38 Å (5 O)", "moved_from_there_Å": 0.25, "in_the_perfect_film_in_r²SCAN": {"C_Q_MHz": 3.86, "η": 0.72}, "C_Q_MHz": {"r²SCAN": -1.88, "LAK": -1.79, "HSE06": -1.94}, "η": {"r²SCAN": 0.5, "LAK": 0.46, "HSE06": 0.46}}, {"nucleus": "⁶⁷Zn of atom 48", "is": "the most changed metal within 4 Å", "neighbours": "O at 1.91, 2.01, 2.07 and 2.34 Å; nearest metal Ga at 2.98 Å", "from_the_defect_Å": 2.04, "in_the_perfect_film": "O at 1.93, 1.94, 2.01, 2.18 and 2.38 Å; nearest metal In at 3.14 Å", "moved_from_there_Å": 0.15, "in_the_perfect_film_in_r²SCAN": {"C_Q_MHz": 21.5, "η": 0.55}, "C_Q_MHz": {"r²SCAN": 39.7, "LAK": 40.6, "HSE06": 39.9}, "η": {"r²SCAN": 0.13, "LAK": 0.13, "HSE06": 0.15}}], "other_atoms_within_4_Å": {"columns": "the atom (and its neighbours), its distance from the defect in Å, C_Q in MHz in the perfect film in r²SCAN, the same here in r²SCAN, LAK and HSE06, and η here in r²SCAN", "rows": ["O 84 (Ga3, was Ga3Zn) 1.96 3.91 3.58 3.32 3.79 0.26", "O 124 (InGaZn, was InGaZn2) 2.19 -3.68 4.10 3.80 4.28 0.51", "Ga 24 (4 O, was 5 O) 2.29 16.3 11.0 11.0 11.5 0.45", "O 150 (InGa2) 2.31 3.84 5.88 5.45 6.13 0.16", "In 19 (5 O, was 6 O) 2.48 311 335 331 353 0.65", "O 138 (In2Zn) 2.86 4.74 4.74 4.30 5.03 0.26", "O 143 (InGa2Zn) 2.90 4.33 -3.58 -3.37 -3.74 0.61", "Ga 29 (4 O) 3.10 21.5 14.3 14.3 14.9 0.96", "O 111 (Ga2Zn) 3.11 6.10 5.76 5.36 5.95 0.60", "O 90 (InGa2) 3.14 5.16 5.60 5.18 5.88 0.42", "O 165 (In2GaZn) 3.31 2.90 3.89 3.72 4.00 0.27", "Zn 57 (5 O) 3.31 13.4 -21.5 -22.0 -22.2 0.27", "Ga 36 (4 O) 3.31 -14.4 -13.6 -13.6 -14.2 0.78", "O 121 (In2Zn2) 3.33 3.49 -1.74 -1.62 -1.87 0.92", "In 23 (6 O, was 5 O) 3.36 -144 124 122 133 0.78", "Ga 28 (4 O) 3.41 7.2 17.6 17.6 18.4 0.42", "Ga 43 (4 O) 3.69 9.4 -9.8 -9.7 -10.2 0.35", "Zn 54 (4 O) 3.82 -11.0 -10.3 -10.4 -10.5 0.76", "O 105 (In2Zn2, was In2Zn) 3.94 3.16 -2.17 -2.04 -2.33 0.62"]}, "run_times": ["r²SCAN ground state, with core levels and field gradients, in VASP, 2 runs (167 to 168 atoms): 524 to 541 s each on 16 vCPUs (AMD EPYC).", "LAK ground state, with core levels and field gradients, in VASP (167 atoms): 1,500 s on 16 vCPUs (Intel Xeon).", "HSE06 ground state, with core levels and field gradients, in VASP (167 atoms): 2,004 s on 16 vCPUs (Intel Xeon)."]}